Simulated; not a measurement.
{"formula": "LaIr2Zn9", "space_group": "I4_1/amd", "property": "orbital make-up of the electronic states", "method": {"name": "r²SCAN, with Löwdin's projections of the states", "program": "our DFT code", "known_error": "In our tests on 61 crystals, our DFT code and VASP agreed within 0.05 eV on a centre and 1 point on a share nine times in ten, but another choice of orbitals often changes a share by 10 to 60% of itself, and typically moves a centre by 0.1 eV, or by 0.3 for an early metal's d and 0.7 for a metal's p."}, "notes": ["Our DFT code projects the states on free atoms' orbitals, made orthogonal by Löwdin's method, and our own script averages over energy, so counts and shares are approximate.", "A shell's centre is the mean energy of the middle 80% of its filled states, over all its element's atoms, and its marks are the means around their 10% and 90% points. Its count includes its share of the bonds, so a formally empty shell has one too.", "In our tests against measurement (in arXiv:1505.05245 and arXiv:2007.11150), r²SCAN put the d states of Zn and Cd 1.6 to 3.2 eV too high.", "Energies are from the Fermi level, and states are counted down to −12 eV, or −17 for La 5d and Zn 3d. A shell may have gaps between its marks, so its centre is a mean and needn't be a level. Weight in a distant band can pull a mark far out, and the centre too.", "Densities of states are of both spins, and are converged to about 5%, except beside narrow peaks and in dips. Those at the Fermi level are averaged over about 0.1 eV, so beside a steep edge they take in its tail.", "The d shell of La is wide enough to take in part of the neighbours' states, so its weight in the filled states and at the Fermi level can be too high.", "The f shell of La is empty in the free atom, so its count is mixed in from other states, and its weight in the filled states and at the Fermi level depends much on the projection.", "These states are calculated without spin–orbit coupling, which would split Ir 5d."], "caution": "Some of these results are doubtful; see the notes after them.", "structure": {"origin_choice": 2, "cell": {"a": 10.513, "c": 6.905}, "sites": [["La", "4a", 0, 0.75, 0.125], ["Ir", "8d", 0, 0, 0.5], ["Zn", "4b", 0, 0.25, 0.375], ["Zn", "32i", 0.1228, 0.0425, 0.1846]], "relaxed_in": "r²SCAN", "starting_structure": "a calculated one from the Alexandria database"}, "values": {"filled_shells": {"La 5d": {"electrons_per_atom": 2.9, "centre_eV": -2.49, "lower_mark_eV": -6.8, "upper_mark_eV": -0.3}, "La 4f": {"electrons_per_atom": 0.2, "centre_eV": -1.54, "lower_mark_eV": -5.4, "upper_mark_eV": -0.1}, "Ir 5d": {"electrons_per_atom": 8.6, "centre_eV": -2.57, "lower_mark_eV": -5.4, "upper_mark_eV": -1.1}, "Zn 3d": {"electrons_per_atom": 10.0, "centre_eV": -7.5, "lower_mark_eV": -8.1, "upper_mark_eV": -6.9}}, "states_at_the_fermi_level_per_eV_per_atom": 0.41, "mean_states_per_eV_per_atom_in_ranges_from_the_fermi_level": {"−1.5 to 0 eV": 0.42, "−0.3 to 0 eV": 0.41, "0 to 0.3 eV": 0.45, "0 to 1.5 eV": 0.34}, "shares_at_the_fermi_level_percent": {"Ir 5d": 21, "La 5d": 20, "La 4f": 3, "Zn 3d": 2, "the rest": 54}, "states_at_the_fermi_level_per_eV_per_atom_of_its_element": {"La 5d": 0.99, "La 4f": 0.15, "Ir 5d": 0.51, "Zn 3d": 0.011}}, "ground_state": {"method": "r²SCAN", "program": "our DFT code", "energy_above_hull_meV_per_atom": 0, "magnetic_order": "none"}, "notes_on_the_results": {"notes": ["Within 1.5 eV of the Fermi level the density of states, per eV and atom and averaged over about 0.1 eV, is highest (0.74) at the lower end of that range. Within 1.5 eV of the Fermi level it is lowest (0.21) at +1.00 eV.", "The rest of the states lies in shells that aren't named, such as most elements' outer s, or in no orbital, as between the atoms. At the Fermi level it is so large that the named shells are a poor description. Most metals' empty p shells aren't projected on, so their neighbours' counts and shares take in part of that weight."]}, "run_times": {"this_property": ["Our DFT code, r²SCAN single point with density of states (24 atoms, 6×6×6 k-mesh, 12×12×12 k-mesh for the density of states): 63 s on 16 vCPUs (AMD EPYC)."]}}